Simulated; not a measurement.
{"formula": "VMnCo2", "space_group": "P4/mmm", "property": "magnetic ground state among collinear orders", "method": {"name": "r²SCAN", "program": "dft", "known_error": "On metals of V to Ni other than oxides and halides in our tests, it told rightly whether a magnet has a net moment or is an antiferromagnet in 82 of 96, made strong magnets' net moments 14% too large on average, and gave moments to 13 of 22 that have no magnetic order. Its competing phases and elements may have used any of our builds. Put on one zero, their energies agreed within 0.13 meV per atom in nine of ten, but about one magnetic run in fifty ended in another state."}, "notes": ["The moments are spins alone, and a site's is that within a sphere whose radius is about 0.4 of its atom's shortest bond.", "Moments that are too large can reverse the polarisation's sign, as they do in iron.", "r²SCAN puts the magnetic metals Cr, Fe and Co too low in energy beside many of their compounds, so one that has been made can seem unstable, most of all where that element is among its competing phases.", "In our tests r²SCAN made most magnetic metals' net moments too large, a few by over half. A weak moment can be several times too large, and even a large one may not be real."], "caution": "Some of these results are doubtful; see the notes after them.", "structure": {"cell": {"a": 3.538, "c": 3.793}, "sites": [["V", "1a", 0, 0, 0], ["Mn", "1c", 0.5, 0.5, 0], ["Co", "2e", 0, 0.5, 0.5]], "relaxed_in": "r²SCAN", "starting_structure": "a calculated one from the Alexandria database"}, "values": {"magnetic_order": "ferrimagnetic", "kind_of_order_is_decided_in_this_method": true, "net_moment_μB_per_formula_unit": 3.81, "magnetisation_T": 0.94, "site_moments_μB": {"V": -1.69, "Mn": 2.89, "Co": 1.54}, "spin_polarisation_at_fermi_level_percent": -88, "list_of_orders": [{"order": "the ground state's order (spins opposed in all of the Mn–V pairs at 2.50 Å, none of the Co–Co pairs at 2.50 Å, all of the Co–V pairs at 2.59 Å and none of the Mn–Mn pairs at 3.79 Å)", "energy_meV_per_magnetic_atom": 0}, {"order": "parallel spins on Mn with V and Co opposed (1.0 μB on V and 1.0 μB on Co)", "energy_meV_per_magnetic_atom": 64}, {"order": "spins opposed in all of the Mn–V pairs at 2.50 Å, none of the Co–Co pairs at 2.50 Å, half of the Co–V pairs at 2.59 Å and all of the Mn–Mn pairs at 3.79 Å (1.1 μB on V)", "energy_meV_per_magnetic_atom": 103}]}, "ground_state": {"method": "r²SCAN", "program": "dft", "energy_above_hull_meV_per_atom": 150}, "notes_on_the_results": {"notes": ["By their coarse meshes of k-points, the list's energies can be several meV off.", "The polarisation is averaged over about 0.1 eV, and is negative since it favours the minority spin.", "The crystal lies 150 meV per atom above another structure of this formula, one from our own calculations in space group Fm-3m.", "Spins are opposed in all of the Mn–V pairs at 2.50 Å and in none of the Co–Mn pairs at 2.59 Å.", "This is the lowest state found from 17 collinear starts. The list's distances and energies, per V or Mn or Co atom, are from rougher runs with fewer k-points, on the structure relaxed from parallel spins. Some spins of a parallel start turned over by themselves, so there is no relaxed parallel state to compare with. The list leaves out further states, from +150 up."]}}